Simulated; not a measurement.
{"formula": "Ba7Ge(BO3)6", "space_group": "R-3", "property": "relaxed structure and formation energy", "method": {"name": "r²SCAN", "program": "dft", "known_error": "On oxides and halides in our tests, it missed measured formation enthalpies by 0.07 eV per atom and volumes by 1% on average. Its competing phases and elements may have used one too. Put on one zero, their energies agreed within 0.13 meV per atom in nine of ten, but about one magnetic run in fifty ended in another state."}, "notes": ["A learned potential took the relaxation's first steps, and DFT finished it. No distortion of lower symmetry was looked for, except any that an order of spins or orbitals brings, so the crystal may be unstable against one.", "The hull is built from a list of measured and predicted phases of these elements, in the same method. Most of those were relaxed by a learned potential and then loosely by DFT, which in a few left the potential's cell as it was.", "A label such as Ba1 counts that element's sites, in the structure's order.", "The formation energy is relative to bcc Ba, diamond Ge, α-rhombohedral B and O₂ molecules.", "Our list of phases has no other structure of this formula, so none was compared.", "The gap in r²SCAN is typically 20 to 30% too narrow, by our tests."], "structure": {"cell": {"a": 13.019, "c": 9.494}, "sites": [["Ba", "3a", 0, 0, 0], ["Ba", "18f", 0.0362, 0.4694, 0.2989], ["Ge", "3b", 0, 0, 0.5], ["B", "18f", 0.0575, 0.1856, 0.2571], ["O", "18f", 0.0101, 0.2532, 0.212], ["O", "18f", 0.0285, 0.1375, 0.3948], ["O", "18f", 0.0338, 0.8643, 0.1776]], "relaxed_in": "r²SCAN", "before_relaxation": {"source": "a guess, made by putting other elements into another crystal's structure, and relaxing or resizing it with learned potentials", "space_group": "R-3", "cell": {"a": 13.019, "c": 9.48}, "sites": [["Ba", "3a", 0, 0, 0], ["Ba", "18f", 0.0345, 0.4683, 0.2997], ["Ge", "3b", 0, 0, 0.5], ["B", "18f", 0.0561, 0.1847, 0.2568], ["O", "18f", 0.009, 0.252, 0.2094], ["O", "18f", 0.0266, 0.1372, 0.3946], ["O", "18f", 0.0337, 0.8648, 0.1786]]}}, "values": {"formation_energy_eV_per_atom": -2.896, "energy_above_hull_meV_per_atom": 9, "cohesive_energy_eV_per_atom": 6.22, "band_gap_eV": 4.66, "gap_is_direct": false, "least_direct_gap_eV": 4.71, "density_g_per_cm3": 4.96, "volume_Å3_per_atom": 14.52, "magnetic_order": "none", "dimensions_of_bonding": 3, "is_polar": false, "nearest_neighbours_Å": {"B–O": 1.37, "Ge–O": 1.92, "Ba–O": 2.63}, "neighbours": {"Ba1": "6 O at 2.63 Å [BaO₆ octahedron, angles 83 to 97°]", "Ba2": "8 O at 2.63 to 3.03 Å [1 more O at 3.19 Å]", "Ge": "6 O at 1.92 Å [GeO₆ octahedron, angles 85 to 95°]", "B": "3 O (2 at 1.37 and 1 at 1.42 Å)", "O1": "1 B at 1.37 Å and 4 Ba at 2.79 to 3.03 Å", "O2": "1 B at 1.42 Å, 1 Ge at 1.92 Å (B–O–Ge 141°) and 2 Ba at 2.74 and 2.89 Å", "O3": "1 B at 1.37 Å and 3 Ba (2 at 2.63 and 1 at 2.65 Å)"}, "shortest_distances_of_other_pairs_Å": {"Ba–B": 3.11, "Ba–Ge": 3.63}, "lowest_mixture_of_other_formulas": [{"formula": "BaB2O4", "space_group": "P2_1/c", "share_of_atoms": 0.438, "formation_energy_eV_per_atom": -2.903, "structure_is_from": "our own calculations"}, {"formula": "Ba3(BO3)2", "space_group": "C2/c", "share_of_atoms": 0.344, "formation_energy_eV_per_atom": -3.026, "structure_is_from": "our own calculations"}, {"formula": "Ba2GeO4", "space_group": "P2_1/c", "share_of_atoms": 0.219, "formation_energy_eV_per_atom": -2.717, "structure_is_from": "the Materials Project"}], "energy_above_that_mixture_meV_per_atom": 9}, "notes_on_the_results": {"notes": ["Through its 6 O, Ba1 shares corners with 12 Ba (Ba–O–Ba 107 to 135°) and 6 B. Through its 8 O, Ba2 shares edges with 7 Ba, 1 Ge and 2 B, and corners with 4 Ba and 4 B. Through its 6 O, Ge shares edges with 6 Ba, and corners with 6 B. Through its 3 O, B shares edges with 2 Ba, and corners with 5 Ba and 1 Ge.", "The BaB₂O₄ in the mixture lies 8 meV per atom below a measured form, which is in space group R3c (COD 2015570).", "The relaxed crystal is itself among the listed phases, one built by analogy with a form of Ba₇SnB₆O₁₈.", "No moments survive from a start with parallel spins.", "The band gap is indirect, from a point near k = (0.15, 0.48, 0.17) to Γ. The least direct gap lies at Γ. Here k is in the reciprocal axes of the conventional cell."]}, "run_times": {"relaxation_and_ground_state": ["The learned potential PET-MAD, first guess at the structure, which DFT may not use (32 atoms): 21 s on 4 vCPUs (Intel Xeon).", "r²SCAN single point, 2 runs (32 atoms): 10 s (3×3×3 k-mesh, spin-polarised) and 11 s (100 k-points) on 16 vCPUs (AMD EPYC).", "r²SCAN relaxation (32 atoms, 3×3×3 k-mesh, 6 steps): 9 s on 16 vCPUs (AMD EPYC).", "r²SCAN single point with band energies, 3 runs (32 atoms, 3×3×3 k-mesh): from 11 s (bands at 19 k-points) to 17 s (bands at 48 k-points) on 16 vCPUs (AMD EPYC), summing to 41 s.", "Together these used 20 vCPU-minutes."]}}